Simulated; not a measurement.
{"formula": "CuAuI2", "space_group": "Pm", "property": "spin–orbit splittings at the band edges", "method": {"name": "r²SCAN with spin–orbit coupling", "program": "dft", "known_error": "In our tests on 11 semiconductors with no atom heavier than tellurium, r²SCAN's split-off energies were typically 5% under the measured ones (in Carrier and Wei, arXiv:cond-mat/0403409), while its gaps are usually too narrow, and its spin splittings have had only one test against measurement (Sakano et al., arXiv:1205.3005)."}, "notes": ["The bands, and so the gap, were made self-consistent with spin–orbit coupling, with no atom moved.", "Coordinates of k are in the reciprocal axes of the conventional cell.", "The remaining notes are on the crystal's structure and ground state.", "r²SCAN binds monovalent Cu in halides too weakly against divalent Cu and the metal, by 0.3 to 0.5 eV for each Cu atom in our tests against measurement. So it makes the real CuCl, CuBr and CuI unstable, and halides with less Cu too stable.", "r²SCAN+rVV10 puts Cu's and Ag's filled d levels too high, so such a compound's gap is typically 1 to 2 eV too narrow, and can close."], "caution": "Some of these results are doubtful; see the notes after them.", "structure": {"cell": {"a": 4.418, "b": 4.15, "c": 6.379, "beta": 93.28}, "sites": [["Cu", "1a", 0, 0, 0], ["Au", "1b", 0.3337, 0.5, 0.8892], ["I", "1a", 0.612, 0, 0.6828], ["I", "1b", 0.0345, 0.5, 0.2477]], "relaxed_in": "r²SCAN+rVV10", "starting_structure": "a calculated one from the Alexandria database"}, "values": {"r²SCAN_gap_without_the_coupling_eV": 0.45, "r²SCAN_gap_with_the_coupling_eV": 0.39, "valence_top_at": "near k = (0.03, 0, 0.01)", "conduction_bottom_at": "near k = (0, 0.01, 0)", "valence_spin_splitting_meV": 11, "valence_spin_splitting_coefficient_α_eV_Å": 0.24, "conduction_spin_splitting_meV": 16, "conduction_spin_splitting_coefficient_α_eV_Å": 0.53}, "ground_state": {"method": "r²SCAN+rVV10", "program": "dft", "energy_above_hull_meV_per_atom": 92, "magnetic_order": "none"}, "notes_on_the_results": {"notes": ["r²SCAN's gap with the coupling, 0.39 eV, is well under HSE06's with spin–orbit coupling, 1.00, which can make the spin splittings many times too large.", "Without the coupling, neither edge is a threefold level that lies clear of the other bands, so no split-off energy is given.", "Spins at the valence edge: the band's two branches lie 11 meV apart. The edge lies 0.041 Å⁻¹ from Γ, where time reversal makes them meet, and 3.3 meV higher than the band there. Near Γ they part by 2αk, with a linear coefficient α of 0.24 eV Å along [0 1 0], 0.19 roughly along [3 0 −1], and next to nothing at right angles to both. The edge's offset is partly in a direction with less splitting, and parts the levels only as 0.025 Å⁻¹ would at the largest α. The spins circle round the point at right angles to k, in Rashba's pattern. Their component along any one axis makes up at most 62% of their squared length, with each direction of k weighted by its splitting squared. Rashba's pattern makes up 92% of the spins' squared length, with the same weights.", "Spins at the conduction edge: the band's two branches lie 16 meV apart. The edge lies 0.016 Å⁻¹ from Γ, where time reversal makes them meet, and 2.5 meV lower than the band there. Near Γ they part by 2αk, with a linear coefficient α of 0.53 eV Å along [0 1 0] and next to nothing across it. The spins keep mostly to one axis, roughly along [1 0 0]. Their component along it makes up 99% of their squared length, with each direction of k weighted by its splitting squared. Rashba's pattern makes up 59% of the spins' squared length, with the same weights."]}, "run_times": {"this_property": ["r²SCAN single point, 2 runs (4 atoms): 8 s (80 k-points) and 85 s (350 k-points) on 4 vCPUs (Intel Xeon).", "r²SCAN single point with band energies, 2 runs (4 atoms, 200 k-points): 17 s (bands at 5 k-points) and 26 s (bands at 311 k-points) on 4 vCPUs (Intel Xeon).", "r²SCAN+SOC single point with band energies (4 atoms, 120 k-points, with a search for the band edges over many further k-points): 28 s on 16 vCPUs (Intel Xeon).", "Together these used 17 vCPU-minutes."]}}